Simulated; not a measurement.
{"formula": "C4H14Ga2N2Se5", "space_group": "C2/c", "property": "relaxed structure and formation energy", "method": {"name": "r²SCAN+rVV10", "program": "dft", "known_error": "On molecular and organic crystals with hydrogen in our tests, none with a Hubbard U, it put 14 formation energies 0.1 eV per atom below their measured enthalpies, and made volumes 5% too small, on average. Its competing phases and elements may have used any of our builds. Put on one zero, their energies agreed within 0.13 meV per atom in nine of ten, but about one magnetic run in fifty ended in another state."}, "notes": ["A learned potential took the relaxation's first steps, and DFT finished it. No distortion of lower symmetry was looked for, except any that an order of spins or orbitals brings, so the crystal may be unstable against one.", "The hull is built from a list of measured and predicted phases of these elements, in the same method. Most of those were relaxed by a learned potential and then loosely by DFT, which in a few left the potential's cell as it was.", "The formation energy leaves out zero-point energy, which matters with so much hydrogen, and in our tests those of compounds rich in N–H bonds lay 0.06 to 0.19 eV per atom below their measured enthalpies.", "The groups are judged by their atoms' distances, and leave out bonds to metals.", "A label such as H1 counts that element's sites, in the structure's order.", "Our list of phases has no other structure of this formula, so none was compared.", "The gap in r²SCAN+rVV10 is typically 20 to 30% too narrow, by our tests."], "values": {"formation_energy_eV_per_atom": -0.333, "energy_above_hull_meV_per_atom": 8, "cohesive_energy_eV_per_atom": 3.77, "band_gap_eV": 1.98, "gap_is_direct": false, "least_direct_gap_eV": 2.0, "density_g_per_cm3": 2.97, "volume_Å3_per_atom": 12.94, "magnetic_order": "none", "covalent_groups_of_non_metals_per_formula_unit": {"C4H14N2": 1, "Se2": 1}, "dimensions_of_bonding": 1, "is_polar": false, "nearest_neighbours_Å": {"N–H": 1.03, "H–C": 1.09, "H–Se": 2.28, "Se–Se": 2.38, "Ga–Se": 2.41}, "neighbours": {"N": "3 H (1 at 1.03, 1 at 1.04 and 1 at 1.05 Å) and 1 C at 1.49 Å", "H1, H2, H3 and H5": "1 C at 1.09 to 1.10 Å", "H4 and H7": "1 N at 1.04 to 1.05 Å, facing 1 Se at 2.28 to 2.38 Å (N–H···Se 153 to 177°)", "H6": "1 N at 1.03 Å, facing 1 Se at 2.59 Å (N–H···Se 132°)", "Ga": "4 Se (2 at 2.41, 1 at 2.43 and 1 at 2.44 Å) [GaSe₄ tetrahedron, angles 101 to 116°]", "C1": "2 H at 1.09 Å (109° apart), 1 N at 1.49 Å and 1 C at 1.51 Å (N–C–C 111°)", "C2": "2 H at 1.09 and 1.10 Å (106° apart) and 2 C at 1.51 and 1.53 Å (C–C–C 113°)", "Se1": "2 H at 2.38 Å (bonded to other atoms) and 2 Ga at 2.41 Å (Ga–Se–Ga 96°)", "Se2": "1 Se at 2.38 Å and 1 Ga at 2.43 Å (Se–Se–Ga 93°)", "Se3": "1 H at 2.28 Å (bonded to another atom) and 2 Ga at 2.41 and 2.44 Å (Ga–Se–Ga 79°)"}, "shortest_distances_of_other_pairs_Å": {"Ga–Ga": 3.08}, "lowest_mixture_of_other_formulas": [{"formula": "CH4", "space_group": "I-43m", "share_of_atoms": 0.333, "formation_energy_eV_per_atom": -0.258, "structure_is_from": "the Materials Project"}, {"formula": "(NH4)2Se5", "space_group": "P2_1/c", "share_of_atoms": 0.222, "formation_energy_eV_per_atom": -0.278, "structure_is_by_analogy": true}, {"formula": "Ga2Se3", "space_group": "Cc", "share_of_atoms": 0.185, "formation_energy_eV_per_atom": -0.694, "structure_is_from": "the Materials Project"}, {"formula": "NH3", "space_group": "P2_13", "share_of_atoms": 0.178, "formation_energy_eV_per_atom": -0.365, "structure_is_from": "the Materials Project"}, {"formula": "C", "share_of_atoms": 0.082}], "energy_above_that_mixture_meV_per_atom": 8}, "measured": ["Measured at an unlisted temperature: a = 11.766 Å, b = 11.774 Å, c = 10.976 Å and β = 110.17° (Xiong et al., CrystEngComm, 2011; COD 7215349). The relaxed volume is 2.1% smaller. In the measured cell, the relaxed fractional coordinates put every atom but H within 0.07 Å of its measured place, and every H within 0.22 Å. A measured place of H is often rough, above all where it was found with X-rays, which hardly see H and put it too near the atom that it is bonded to.", "Measured: volume 13.22 Å³/atom (293 K, diffraction)."], "structure": {"cell": {"a": 11.585, "b": 11.699, "c": 10.92, "beta": 109.26}, "sites": [["N", "8f", 0.2147, 0.0607, 0.1219], ["H", "8f", 0.0682, 0.0826, 0.9508], ["H", "8f", 0.131, 0.2602, 0.8837], ["H", "8f", 0.1414, 0.2755, 0.047], ["H", "8f", 0.1711, 0.0995, 0.1799], ["H", "8f", 0.2116, 0.0587, 0.9295], ["H", "8f", 0.1924, 0.4284, 0.8401], ["H", "8f", 0.1995, 0.0274, 0.6235], ["Ga", "8f", 0.1222, 0.2715, 0.4009], ["C", "8f", 0.1651, 0.1048, 0.9867], ["C", "8f", 0.183, 0.2328, 0.9824], ["Se", "4e", 0, 0.1335, 0.25], ["Se", "8f", 0.0125, 0.4521, 0.3628], ["Se", "8f", 0.1777, 0.2207, 0.6265]], "relaxed_in": "r²SCAN+rVV10", "before_relaxation": {"source": "a measured one from the Crystallography Open Database", "space_group": "C2/c", "cell": {"a": 11.766, "b": 11.774, "c": 10.976, "beta": 110.17}, "sites": [["N", "8f", 0.2192, 0.0638, 0.1262], ["H", "8f", 0.0785, 0.0921, 0.9588], ["H", "8f", 0.1385, 0.2593, 0.897], ["H", "8f", 0.1523, 0.2712, 0.0435], ["H", "8f", 0.1851, 0.0984, 0.177], ["H", "8f", 0.2005, 0.0686, 0.9351], ["H", "8f", 0.2016, 0.4225, 0.8445], ["H", "8f", 0.2064, 0.0107, 0.6268], ["Ga", "8f", 0.1223, 0.2696, 0.3997], ["C", "8f", 0.1647, 0.1079, 0.9907], ["C", "8f", 0.1842, 0.233, 0.9839], ["Se", "4e", 0, 0.1326, 0.25], ["Se", "8f", 0.0134, 0.4482, 0.3621], ["Se", "8f", 0.1808, 0.2187, 0.6249]]}}, "notes_on_the_results": {"notes": ["Through its 4 Se, Ga shares an edge with 1 Ga, and a corner with 1 Ga (Ga–Se–Ga 96°). That count leaves out N and C.", "The strongest bonds, judged by their lengths, form chains and separate C₄H₁₄N₂ groups, and the shortest contact between those is H–Se at 2.28 Å. Between atoms other than H it is Se–Se at 3.30 Å.", "The formation energy is relative to N₂ molecules, H₂ molecules, α-Ga, graphite and trigonal Se.", "The relaxed crystal is itself among the listed phases, and the Materials Project or the COD lists a sample in its space group.", "No moments survive from a start with parallel spins.", "The band gap is indirect, from a point near k = (0.44, 0, 0.16) to Γ. At their nearest, the two edges' k-points lie 0.30 Å⁻¹ apart. The least direct gap lies at a point near k = (0.35, 0, 0.03). Here k is in the reciprocal axes of the conventional cell."]}, "run_times": {"relaxation_and_ground_state": ["The learned potential PET-MAD, first guess at the structure, which DFT may not use (54 atoms): 21 s on 4 vCPUs (AMD EPYC).", "r²SCAN+rVV10 single point (54 atoms, 12 k-points, spin-polarised): 15 s on 16 vCPUs (AMD EPYC).", "r²SCAN+rVV10 relaxation, 2 runs (54 atoms): 21 s (64 k-points, 2 steps) and 30 s (12 k-points, 11 steps) on 16 vCPUs (AMD EPYC).", "r²SCAN+rVV10 single point with band energies, 3 runs (54 atoms, 18 k-points): from 13 s (bands at 11 k-points) to 19 s (bands at 53 k-points) on 16 vCPUs (AMD EPYC), summing to 49 s.", "Together these used 32 vCPU-minutes."]}}